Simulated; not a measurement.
{"formula": "CsGdTe4", "space_group": "P4/nbm", "property": "lattice thermal conductivity", "of": {"temperature_K": 300}, "method": {"name": "the phonons' Boltzmann equation with three-phonon, four-phonon and isotope scattering but none by spins, and wave-like tunnelling between branches, on forces from r²SCAN+rVV10", "program": "The DFT code, phono3py 4.13 and FourPhonon 1.3, with our own scripts for the force constants", "known_error": "In our test of r²SCAN near 300 K on 44 crystals that are bonded in three dimensions, it lay typically 13% above single crystals' measured values and 50% above polycrystals', and one in ten was off by a factor of 2. None of those was a metal or a magnet, or held hydrogen."}, "notes": ["The conductivity is a mean over directions, for the perfect lattice as it is at 0 K, whether or not that survives to this temperature.", "The force constants were fitted to the forces in 40 randomly displaced supercells, with Born charges found by perturbation theory with PBEsol, on the crystal as relaxed in that.", "The strongest bonds set the cubic forces' share, which says little of a loosely held atom.", "The carriers' medians are weighted by the heat that each mode carries, and that of the free path needn't be the product of the other two. These medians follow whichever modes still carry the heat, so more scattering can raise them.", "The carriers' speed along a direction is only its part that way, and the figures that name no direction are of the mean.", "Branches are counted from the lowest at each wavevector.", "The phonons' mesh has 847 wavevectors, and a listed mode's share of the heat is that of all its equivalent wavevectors together. The modes nearest Γ also stand for the longer waves that the mesh misses, so their shares, and those of the lowest frequencies, depend on the mesh.", "Tunnelling between branches is in the conductivity, and is left out of the shares of the heat and of the medians.", "The heat capacity and the diffusivity too are the vibrations' alone.", "Wavevectors q are in the reciprocal axes of the conventional cell.", "The values leave out spin–orbit coupling.", "The remaining notes are on the crystal's structure and ground state.", "r²SCAN+rVV10 can choose the wrong magnetic order, or give one to a crystal that really has none."], "caution": "The crystal's structure or ground state is in some doubt; see the notes after the results.", "structure": {"origin_choice": 2, "cell": {"a": 6.879, "c": 9.424}, "sites": [["Cs", "2a", 0.25, 0.25, 0], ["Gd", "2b", 0.25, 0.25, 0.5], ["Te", "8m", 0.1061, 0.8939, 0.3048]], "relaxed_in": "r²SCAN+rVV10", "starting_structure": "a measured one from the Crystallography Open Database"}, "values": {"conductivity_W_per_m_K": 1.1, "conductivity_by_axis_W_per_m_K": {"a": 1.4, "b": 1.4, "c": 0.62}, "isotopically_pure_conductivity_W_per_m_K": 1.1, "conductivity_in_100_nm_grains_W_per_m_K": 0.83, "conductivity_by_axis_within_one_100_nm_grain_W_per_m_K": {"a": 1.0, "b": 1.0, "c": 0.44}, "frequency_below_which_heat_is_carried_in_100_nm_grains_cm-1": {"50%": 35, "90%": 73}, "percent_of_heat_by_the_lowest_three_branches_in_100_nm_grains": 61, "lattice_thermal_diffusivity_mm2_per_s": 1.0, "isochoric_heat_capacity_MJ_per_m3_K": 1.09, "heat_carriers": {"median_free_path_nm": 23, "median_speed_km_per_s": 1.7, "median_lifetime_ps": 11, "percent_of_heat_capacity_that_carries_half_the_heat": 0.93}, "heat_carriers_along_the_best_direction": {"median_speed_km_per_s": 1.4, "median_lifetime_ps": 10, "percent_of_heat_capacity_that_carries_half_the_heat": 0.63}, "heat_carriers_along_the_worst_direction": {"median_speed_km_per_s": 1.0, "median_lifetime_ps": 20, "percent_of_heat_capacity_that_carries_half_the_heat": 0.25}, "frequency_below_which_heat_is_carried_cm-1": {"50%": 28, "90%": 68}, "percent_of_heat_by_frequency_cm-1": {"0 to 20": 34, "20 to 30": 19, "30 to 40": 17, "40 to 50": 9, "50 to 60": 6, "60 to 70": 6, "70 to 80": 3, "80 to 90": 1, "over 90": 5}, "percent_of_heat_by_branch": {"1": 20, "2": 25, "3": 26, "4": 3, "5": 2, "6": 2, "7 to 36": 23}, "modes_that_carry_the_most_heat": [{"branch": 3, "at": "q = (1/11, 0, 0)", "equivalent_wavevectors": 4, "frequency_cm-1": 14, "speed_km_per_s": 3.0, "lifetime_ps": 100, "percent_of_heat": 7.0}, {"branch": 1, "at": "q = (1/11, 0, 1/7)", "equivalent_wavevectors": 8, "frequency_cm-1": 12, "speed_km_per_s": 1.7, "lifetime_ps": 92, "percent_of_heat": 3.5}, {"branch": 2, "at": "q = (1/11, 0, 0)", "equivalent_wavevectors": 4, "frequency_cm-1": 11, "speed_km_per_s": 2.5, "lifetime_ps": 64, "percent_of_heat": 2.8}, {"branch": 3, "at": "q = (1/11, 1/11, 0)", "equivalent_wavevectors": 4, "frequency_cm-1": 23, "speed_km_per_s": 3.6, "lifetime_ps": 34, "percent_of_heat": 2.8}, {"branch": 2, "at": "q = (1/11, 0, 1/7)", "equivalent_wavevectors": 8, "frequency_cm-1": 13, "speed_km_per_s": 2.2, "lifetime_ps": 38, "percent_of_heat": 2.5}, {"branch": 3, "at": "q = (2/11, 1/11, 1/7)", "equivalent_wavevectors": 16, "frequency_cm-1": 35, "speed_km_per_s": 3.0, "lifetime_ps": 13, "percent_of_heat": 2.3}, {"branch": 2, "at": "q = (2/11, 1/11, 0)", "equivalent_wavevectors": 8, "frequency_cm-1": 17, "speed_km_per_s": 2.4, "lifetime_ps": 34, "percent_of_heat": 2.1}, {"branch": 3, "at": "q = (2/11, 1/11, 0)", "equivalent_wavevectors": 8, "frequency_cm-1": 34, "speed_km_per_s": 3.2, "lifetime_ps": 19, "percent_of_heat": 2.0}], "heat_capacity_weighted_anharmonic_linewidth_percent_of_frequency": 2.3, "cubic_forces_at_classical_thermal_displacements_percent_of_harmonic": 22, "four_phonon_percent_of_heat_carrying_phonons_scattering": 7, "tunnelling_percent_of_conductivity": 8}, "ground_state": {"method": "r²SCAN+rVV10", "program": "dft", "energy_above_hull_meV_per_atom": 0, "magnetic_order": "antiferromagnetic"}, "notes_on_the_results": {"notes": ["The forces are those of the antiferromagnetic state that was calculated, at 0 K. Its spins then have less symmetry than the crystal, so the fit averages the force constants over their domains, and misses the harmonic forces by 1.6%. Heat that the spins carry is left out, and so is their scattering of phonons. That scattering would lower the lattice's part, above all where the spins are disordered. In our test at 300 K, MnF₂, MnO and MnTe, and NiO and Fe₂O₃ with a U, came out at 0.7 to 1.4 times their measured conductivities, but Cr₂O₃ at 3.4 times.", "The conductivity would be 7% higher without four-phonon scattering, and unchanged in the relaxation-time approximation.", "Our own correction for the longest sound waves, which phono3py's mesh samples poorly, gives 11% of the conductivity.", "The grains' walls are taken to scatter every phonon. The conductivity in grains includes 0.09 W/(m K) of tunnelling, which was calculated again with the walls' scattering added to the modes' widths. The values by axis within one grain include tunnelling.", "Tunnelling isn't calculated again for the mean values without four-phonon scattering and with one isotope of each element, but is held at 0.09 W/(m K).", "By the fitted force constants, the lowest optical mode at Γ is 35 cm⁻¹, with 65% of its kinetic energy on Te, 25% on Gd and 10% on Cs; and the lowest mode of the waves that double the cell, at Z, is 19 cm⁻¹, moving the atoms mostly perpendicular to c, with 75% of its kinetic energy on Te and 25% on Gd. Under 40 cm⁻¹ the fit can be off by tens of cm⁻¹, and can hide a weak instability. A mode can be low because its atoms are heavy, so these shares needn't show which atom is held most loosely.", "A separate calculation of its harmonic spectrum, by frozen waves, found no imaginary mode at its own wavevectors.", "The remaining notes are on the crystal's structure and ground state.", "In r²SCAN+rVV10, a gap as narrow as this crystal's is often half the real one, or less."]}, "run_times": {"this_property": ["Drawing of randomly displaced supercells: 1 s on 4 vCPUs (AMD EPYC).", "r²SCAN+rVV10 single point, 44 runs (spin-polarised): from 86 s (72 atoms, 2×2×2 k-mesh) to 6.5 min (120 atoms, 12 k-points) on 16 vCPUs, summing to 2.7 h.", "PBEsol single point (24 atoms, 3×3×3 k-mesh, spin-polarised): 33 s on 4 vCPUs (AMD EPYC).", "PBEsol single point (24 atoms, 64 k-points, spin-polarised): 18 s on 16 vCPUs (AMD EPYC).", "PBEsol relaxation, 2 runs (24 atoms, spin-polarised): 24 s (3×3×3 k-mesh, 7 steps) and 24 s (54 k-points, 4 steps) on 16 vCPUs (AMD EPYC).", "PBEsol single point with band energies, 2 runs (24 atoms, 54 k-points, spin-polarised): 22 s (bands at 12 k-points) and 36 s (bands at 36 k-points) on 16 vCPUs (AMD EPYC).", "PBEsol DFPT permittivity and Born charges with their ground state (24 atoms, 54 k-points, 128-point k-mesh for the density and further k-points of its own for the field's response, spin-polarised): 3.1 min on 32 vCPUs (AMD EPYC).", "phono3py and FourPhonon, phonon Boltzmann transport with three-phonon scattering and randomly sampled four-phonon processes, after a fit of force constants to given forces (12 atoms, 847 three-phonon q-points): 4.1 min on 16 vCPUs (AMD EPYC).", "Together these used 47 vCPU-hours."]}}